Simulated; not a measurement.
{"material": "Sb in Ti", "family": "solutes and basal stacking faults in ruthenium and titanium", "design": {"metal": "Ti", "solute": "Sb"}, "subject": "A solute's effect on the basal stacking fault I₂ of an hcp metal", "method": "The DFT code: r²SCAN with PAW at 420 eV and Gaussian smearing of 0.2 eV, extrapolated to none. Periodic stacks of six basal layers of four atoms, with and without the intrinsic fault I₂, have their atoms relaxed in a fixed cell, on a mesh of 17×17×6 k-points in Ru and 15×15×6 in Ti. A solute's volume comes from the stress in a crystal of 96 atoms, which the learned potential PET-OMat (for Ru) or PET-MAD (for Ti) relaxes first. V, Cr, Mn, Fe and Co are given a starting spin. If that potential finds that a rattle lowers any stack with the solute, all four start from its rattled minima, on a coarser mesh.", "check_against_measurements": {"summary": "No measured slope was found for any hcp metal, so the checks are on others. Five solutes' slopes in Cu and Ag were off by 60% of their size, and the ratio between two pure fcc metals' faults by about 30%. A sixth slope, of Mg in Al (Kritzinger 1967), whose measured change is within its own error, was missed by 36 mJ/m² for each at.%. The one hcp metal with a measured fault, Co, came out with the wrong sign (−75 mJ/m², against 27, Korner 1983), and so isn't offered.", "properties": {"slope of the stacking-fault energy": {"bar": "unchecked", "least_change_taken_as_resolved": "20 mJ/m² per at.%"}}}, "limits": "All is at 0 K. The solute takes the place of a metal atom and lies at random, so it doesn't gather at the fault, and whether it would dissolve or precipitate isn't tested. Each solute has six images of itself two bond lengths away in its layer, with their spins parallel, and the slope is that between 0 and 4.2 at.%. A solute with spin starts from one state in each cell, and no lower one is sought.", "values": [{"property": "volume that one dissolved atom adds", "value": 2.663, "unit": "Å³"}, {"property": "stacking-fault energy of the pure metal", "value": 349.498, "unit": "mJ/m²"}, {"property": "slope of the stacking-fault energy", "value": -34.888, "unit": "mJ/m² per at.%"}], "report": "Ti is hcp here, with a = 2.935 Å, c = 4.637 Å and a bulk modulus of 118 GPa.\nIn the grain, Sb (in place of one Ti, 12 neighbours at 2.90–2.94 Å and the next at 4.16) changes the volume by +2.66 Å³, or +15% of one Ti atom's. The learned potential PET-MAD relaxed that cell, and r²SCAN relaxed it further.\nAt 0 K, the intrinsic stacking fault of pure Ti costs 349.5 mJ/m². With Sb as a quarter of the first, second or third layer from the fault, it costs 90.8, 196.7 or 324.9. Their mean, 204.1, stands for a random solution of 4.2 at.%, at that solution's own volume, so each at.% changes the fault's energy by -34.89 mJ/m².", "cells": [{"cell": "clean grain", "k_mesh": [5, 5, 4], "energy_eV": -240419.26746947475, "stress_GPa": [[-0.0823, -0.0, 0.0], [-0.0, -0.0823, 0.0], [0.0, 0.0, -0.0944]], "total_site_moment_bohr_magnetons": 0.0, "start_made_by": "the ideal lattice", "start_angstrom": {"symbols": ["Ti", "Ti", "Ti", "Ti", "Ti", "Ti", "Ti", "Ti", "Ti", "Ti", "Ti", "Ti", "Ti", "Ti", "Ti", "Ti", "Ti", "Ti", "Ti", "Ti", "Ti", "Ti", "Ti", "Ti", "Ti", "Ti", "Ti", "Ti", "Ti", "Ti", "Ti", "Ti", "Ti", "Ti", "Ti", "Ti", "Ti", "Ti", "Ti", "Ti", "Ti", "Ti", "Ti", "Ti", "Ti", "Ti", "Ti", "Ti", "Ti", "Ti", "Ti", "Ti", "Ti", "Ti", "Ti", "Ti", "Ti", "Ti", "Ti", "Ti", "Ti", "Ti", "Ti", "Ti", "Ti", "Ti", "Ti", "Ti", "Ti", "Ti", "Ti", "Ti", "Ti", "Ti", "Ti", "Ti", "Ti", "Ti", "Ti", "Ti", "Ti", "Ti", "Ti", "Ti", "Ti", "Ti", "Ti", "Ti", "Ti", "Ti", "Ti", "Ti", "Ti", "Ti", "Ti", "Ti"], "cell": [[11.7404, 0.0, 0.0], [-5.8702, 10.167485, 0.0], [0.0, 0.0, 13.9107]], "positions": [[0.0, 0.0, 0.0], [0.0, 1.694581, 2.31845], [0.0, 0.0, 4.6369], [0.0, 1.694581, 6.95535], [0.0, 0.0, 9.2738], [0.0, 1.694581, 11.59225], [-1.46755, 2.541871, 0.0], [-1.46755, 4.236452, 2.31845], [-1.46755, 2.541871, 4.6369], [-1.46755, 4.236452, 6.95535], [-1.46755, 2.541871, 9.2738], [-1.46755, 4.236452, 11.59225], [-2.9351, 5.083742, 0.0], [-2.9351, 6.778323, 2.31845], [-2.9351, 5.083742, 4.6369], [-2.9351, 6.778323, 6.95535], [-2.9351, 5.083742, 9.2738], [-2.9351, 6.778323, 11.59225], [-4.40265, 7.625613, 0.0], [-4.40265, 9.320194, 2.31845], [-4.40265, 7.625613, 4.6369], [-4.40265, 9.320194, 6.95535], [-4.40265, 7.625613, 9.2738], [-4.40265, 9.320194, 11.59225], [2.9351, 0.0, 0.0], [2.9351, 1.694581, 2.31845], [2.9351, 0.0, 4.6369], [2.9351, 1.694581, 6.95535], [2.9351, 0.0, 9.2738], [2.9351, 1.694581, 11.59225], [1.46755, 2.541871, 0.0], [1.46755, 4.236452, 2.31845], [1.46755, 2.541871, 4.6369], [1.46755, 4.236452, 6.95535], [1.46755, 2.541871, 9.2738], [1.46755, 4.236452, 11.59225], [0.0, 5.083742, 0.0], [0.0, 6.778323, 2.31845], [0.0, 5.083742, 4.6369], [0.0, 6.778323, 6.95535], [0.0, 5.083742, 9.2738], [0.0, 6.778323, 11.59225], [-1.46755, 7.625613, 0.0], [-1.46755, 9.320194, 2.31845], [-1.46755, 7.625613, 4.6369], [-1.46755, 9.320194, 6.95535], [-1.46755, 7.625613, 9.2738], [-1.46755, 9.320194, 11.59225], [5.8702, 0.0, 0.0], [5.8702, 1.694581, 2.31845], [5.8702, 0.0, 4.6369], [5.8702, 1.694581, 6.95535], [5.8702, 0.0, 9.2738], [5.8702, 1.694581, 11.59225], [4.40265, 2.541871, 0.0], [4.40265, 4.236452, 2.31845], [4.40265, 2.541871, 4.6369], [4.40265, 4.236452, 6.95535], [4.40265, 2.541871, 9.2738], [4.40265, 4.236452, 11.59225], [2.9351, 5.083742, 0.0], [2.9351, 6.778323, 2.31845], [2.9351, 5.083742, 4.6369], [2.9351, 6.778323, 6.95535], [2.9351, 5.083742, 9.2738], [2.9351, 6.778323, 11.59225], [1.46755, 7.625613, 0.0], [1.46755, 9.320194, 2.31845], [1.46755, 7.625613, 4.6369], [1.46755, 9.320194, 6.95535], [1.46755, 7.625613, 9.2738], [1.46755, 9.320194, 11.59225], [8.8053, 0.0, 0.0], [8.8053, 1.694581, 2.31845], [8.8053, 0.0, 4.6369], [8.8053, 1.694581, 6.95535], [8.8053, 0.0, 9.2738], [8.8053, 1.694581, 11.59225], [7.33775, 2.541871, 0.0], [7.33775, 4.236452, 2.31845], [7.33775, 2.541871, 4.6369], [7.33775, 4.236452, 6.95535], [7.33775, 2.541871, 9.2738], [7.33775, 4.236452, 11.59225], [5.8702, 5.083742, 0.0], [5.8702, 6.778323, 2.31845], [5.8702, 5.083742, 4.6369], [5.8702, 6.778323, 6.95535], [5.8702, 5.083742, 9.2738], [5.8702, 6.778323, 11.59225], [4.40265, 7.625613, 0.0], [4.40265, 9.320194, 2.31845], [4.40265, 7.625613, 4.6369], [4.40265, 9.320194, 6.95535], [4.40265, 7.625613, 9.2738], [4.40265, 9.320194, 11.59225]]}, "relaxed_by_dft_angstrom": {"symbols": ["Ti", "Ti", "Ti", "Ti", "Ti", "Ti", "Ti", "Ti", "Ti", "Ti", "Ti", "Ti", "Ti", "Ti", "Ti", "Ti", "Ti", "Ti", "Ti", "Ti", "Ti", "Ti", "Ti", "Ti", "Ti", "Ti", "Ti", "Ti", "Ti", "Ti", "Ti", "Ti", "Ti", "Ti", "Ti", "Ti", "Ti", "Ti", "Ti", "Ti", "Ti", "Ti", "Ti", "Ti", "Ti", "Ti", "Ti", "Ti", "Ti", "Ti", "Ti", "Ti", "Ti", "Ti", "Ti", "Ti", "Ti", "Ti", "Ti", "Ti", "Ti", "Ti", "Ti", "Ti", "Ti", "Ti", "Ti", "Ti", "Ti", "Ti", "Ti", "Ti", "Ti", "Ti", "Ti", "Ti", "Ti", "Ti", "Ti", "Ti", "Ti", "Ti", "Ti", "Ti", "Ti", "Ti", "Ti", "Ti", "Ti", "Ti", "Ti", "Ti", "Ti", "Ti", "Ti", "Ti"], "cell": [[11.7404, 0.0, 0.0], [-5.8702, 10.167485, 0.0], [0.0, 0.0, 13.9107]], "positions": [[-0.0, -0.0, -0.0], [0.0, 1.694581, 2.31845], [-0.0, -0.0, 4.6369], [0.0, 1.694581, 6.95535], [-0.0, -0.0, 9.2738], [0.0, 1.694581, 11.59225], [-1.46755, 2.541871, -0.0], [-1.46755, 4.236452, 2.31845], [-1.46755, 2.541871, 4.6369], [-1.46755, 4.236452, 6.95535], [-1.46755, 2.541871, 9.2738], [-1.46755, 4.236452, 11.59225], [-2.9351, 5.083742, -0.0], [-2.9351, 6.778323, 2.31845], [-2.9351, 5.083742, 4.6369], [-2.9351, 6.778323, 6.95535], [-2.9351, 5.083742, 9.2738], [-2.9351, 6.778323, 11.59225], [-4.40265, 7.625613, -0.0], [-4.40265, 9.320194, 2.31845], [-4.40265, 7.625613, 4.6369], [-4.40265, 9.320194, 6.95535], [-4.40265, 7.625613, 9.2738], [-4.40265, 9.320194, 11.59225], [2.9351, -0.0, -0.0], [2.9351, 1.694581, 2.31845], [2.9351, -0.0, 4.6369], [2.9351, 1.694581, 6.95535], [2.9351, -0.0, 9.2738], [2.9351, 1.694581, 11.59225], [1.46755, 2.541871, -0.0], [1.46755, 4.236452, 2.31845], [1.46755, 2.541871, 4.6369], [1.46755, 4.236452, 6.95535], [1.46755, 2.541871, 9.2738], [1.46755, 4.236452, 11.59225], [-0.0, 5.083742, -0.0], [-0.0, 6.778323, 2.31845], [-0.0, 5.083742, 4.6369], [-0.0, 6.778323, 6.95535], [-0.0, 5.083742, 9.2738], [-0.0, 6.778323, 11.59225], [-1.46755, 7.625613, -0.0], [-1.46755, 9.320194, 2.31845], [-1.46755, 7.625613, 4.6369], [-1.46755, 9.320194, 6.95535], [-1.46755, 7.625613, 9.2738], [-1.46755, 9.320194, 11.59225], [5.8702, -0.0, -0.0], [5.8702, 1.694581, 2.31845], [5.8702, -0.0, 4.6369], [5.8702, 1.694581, 6.95535], [5.8702, -0.0, 9.2738], [5.8702, 1.694581, 11.59225], [4.40265, 2.541871, -0.0], [4.40265, 4.236452, 2.31845], [4.40265, 2.541871, 4.6369], [4.40265, 4.236452, 6.95535], [4.40265, 2.541871, 9.2738], [4.40265, 4.236452, 11.59225], [2.9351, 5.083742, -0.0], [2.9351, 6.778323, 2.31845], [2.9351, 5.083742, 4.6369], [2.9351, 6.778323, 6.95535], [2.9351, 5.083742, 9.2738], [2.9351, 6.778323, 11.59225], [1.46755, 7.625613, -0.0], [1.46755, 9.320194, 2.31845], [1.46755, 7.625613, 4.6369], [1.46755, 9.320194, 6.95535], [1.46755, 7.625613, 9.2738], [1.46755, 9.320194, 11.59225], [8.8053, -0.0, -0.0], [8.8053, 1.694581, 2.31845], [8.8053, -0.0, 4.6369], [8.8053, 1.694581, 6.95535], [8.8053, -0.0, 9.2738], [8.8053, 1.694581, 11.59225], [7.33775, 2.541871, -0.0], [7.33775, 4.236452, 2.31845], [7.33775, 2.541871, 4.6369], [7.33775, 4.236452, 6.95535], [7.33775, 2.541871, 9.2738], [7.33775, 4.236452, 11.59225], [5.8702, 5.083742, -0.0], [5.8702, 6.778323, 2.31845], [5.8702, 5.083742, 4.6369], [5.8702, 6.778323, 6.95535], [5.8702, 5.083742, 9.2738], [5.8702, 6.778323, 11.59225], [4.40265, 7.625613, -0.0], [4.40265, 9.320194, 2.31845], [4.40265, 7.625613, 4.6369], [4.40265, 9.320194, 6.95535], [4.40265, 7.625613, 9.2738], [4.40265, 9.320194, 11.59225]]}}, {"cell": "grain with one Sb", "site": "in place of one Ti, 12 neighbours at 2.90–2.94 Å and the next at 4.16", "energy_from_the_grain_eV": 0.0, "k_mesh": [5, 5, 4], "energy_eV": -244415.36720977057, "stress_GPa": [[-0.1966, 0.0, -0.0], [0.0, -0.1966, -0.0], [-0.0, -0.0, -0.4312]], "total_site_moment_bohr_magnetons": 0.0, "start_made_by": "relaxation in the learned potential PET-MAD", "start_angstrom": {"symbols": ["Sb", "Ti", "Ti", "Ti", "Ti", "Ti", "Ti", "Ti", "Ti", "Ti", "Ti", "Ti", "Ti", "Ti", "Ti", "Ti", "Ti", "Ti", "Ti", "Ti", "Ti", "Ti", "Ti", "Ti", "Ti", "Ti", "Ti", "Ti", "Ti", "Ti", "Ti", "Ti", "Ti", "Ti", "Ti", "Ti", "Ti", "Ti", "Ti", "Ti", "Ti", "Ti", "Ti", "Ti", "Ti", "Ti", "Ti", "Ti", "Ti", "Ti", "Ti", "Ti", "Ti", "Ti", "Ti", "Ti", "Ti", "Ti", "Ti", "Ti", "Ti", "Ti", "Ti", "Ti", "Ti", "Ti", "Ti", "Ti", "Ti", "Ti", "Ti", "Ti", "Ti", "Ti", "Ti", "Ti", "Ti", "Ti", "Ti", "Ti", "Ti", "Ti", "Ti", "Ti", "Ti", "Ti", "Ti", "Ti", "Ti", "Ti", "Ti", "Ti", "Ti", "Ti", "Ti", "Ti"], "cell": [[11.7404, 0.0, 0.0], [-5.8702, 10.167485, 0.0], [0.0, 0.0, 13.9107]], "positions": [[0.000944, 0.003896, 0.004883], [0.000944, 1.702489, 2.340509], [0.000944, 0.003896, 4.618728], [0.000944, 1.694456, 6.960233], [0.000944, 0.003896, 9.301738], [0.000944, 1.702489, 11.579957], [-1.507737, 2.537657, 0.004883], [-1.464328, 4.229126, 2.322233], [-1.462143, 2.546785, 4.64654], [-1.464196, 4.243922, 6.960233], [-1.462143, 2.546785, 9.273926], [-1.464328, 4.229126, 11.598233], [-2.920031, 5.095793, 0.004883], [-2.942736, 6.789803, 2.322233], [-2.937526, 5.085693, 4.638538], [-2.929856, 6.78252, 6.960233], [-2.937526, 5.085693, 9.281929], [-2.942736, 6.789803, 11.598233], [-4.429295, 7.597945, 0.004883], [-4.398231, 9.322085, 2.340509], [-4.398593, 7.632866, 4.64654], [-4.405188, 9.326101, 6.960233], [-4.398593, 7.632866, 9.273926], [-4.398231, 9.322085, 11.579957], [2.949586, 0.043571, 0.004883], [2.970901, 1.718601, 2.36073], [2.934694, -0.000477, 4.64654], [2.935008, 1.697879, 6.960233], [2.934694, -0.000477, 9.273926], [2.970901, 1.718601, 11.559736], [1.509625, 2.537657, 0.004883], [1.466217, 4.229126, 2.322233], [1.464032, 2.546785, 4.64654], [1.466084, 4.243922, 6.960233], [1.464032, 2.546785, 9.273926], [1.466217, 4.229126, 11.598233], [0.000944, 5.05333, 0.004883], [0.000944, 6.782219, 2.301985], [0.000944, 5.090138, 4.635494], [0.000944, 6.782219, 6.960233], [0.000944, 5.090138, 9.284973], [0.000944, 6.782219, 11.618481], [-1.496318, 7.646664, 0.004883], [-1.477463, 9.32773, 2.322233], [-1.464442, 7.62826, 4.635494], [-1.464716, 9.320216, 6.960233], [-1.464442, 7.62826, 9.284973], [-1.477463, 9.32773, 11.598233], [5.871144, -0.012413, 0.004883], [5.871144, 1.700495, 2.31843], [5.871144, 0.007788, 4.638538], [5.871144, 1.693519, 6.960233], [5.871144, 0.007788, 9.281929], [5.871144, 1.700495, 11.602036], [4.392987, 2.539643, 0.004883], [4.405342, 4.239339, 2.31843], [4.410507, 2.549759, 4.653031], [4.399301, 4.242827, 6.960233], [4.410507, 2.549759, 9.267435], [4.405342, 4.239339, 11.602036], [2.92192, 5.095793, 0.004883], [2.944624, 6.789803, 2.322233], [2.939415, 5.085693, 4.638538], [2.931744, 6.78252, 6.960233], [2.939415, 5.085693, 9.281929], [2.944624, 6.789803, 11.598233], [1.498207, 7.646664, 0.004883], [1.479352, 9.32773, 2.322233], [1.46633, 7.62826, 4.635494], [1.466604, 9.320216, 6.960233], [1.46633, 7.62826, 9.284973], [1.479352, 9.32773, 11.598233], [8.792702, 0.043571, 0.004883], [8.771388, 1.718601, 2.36073], [8.807594, -0.000477, 4.64654], [8.80728, 1.697879, 6.960233], [8.807594, -0.000477, 9.273926], [8.771388, 1.718601, 11.559736], [7.349301, 2.539643, 0.004883], [7.336946, 4.239339, 2.31843], [7.331781, 2.549759, 4.653031], [7.342988, 4.242827, 6.960233], [7.331781, 2.549759, 9.267435], [7.336946, 4.239339, 11.602036], [5.871144, 5.099887, 0.004883], [5.871144, 6.741971, 2.36073], [5.871144, 5.079656, 4.653031], [5.871144, 6.783415, 6.960233], [5.871144, 5.079656, 9.267435], [5.871144, 6.741971, 11.559736], [4.431183, 7.597945, 0.004883], [4.400119, 9.322085, 2.340509], [4.400482, 7.632866, 4.64654], [4.407076, 9.326101, 6.960233], [4.400482, 7.632866, 9.273926], [4.400119, 9.322085, 11.579957]]}, "relaxed_by_dft_angstrom": {"symbols": ["Sb", "Ti", "Ti", "Ti", "Ti", "Ti", "Ti", "Ti", "Ti", "Ti", "Ti", "Ti", "Ti", "Ti", "Ti", "Ti", "Ti", "Ti", "Ti", "Ti", "Ti", "Ti", "Ti", "Ti", "Ti", "Ti", "Ti", "Ti", "Ti", "Ti", "Ti", "Ti", "Ti", "Ti", "Ti", "Ti", "Ti", "Ti", "Ti", "Ti", "Ti", "Ti", "Ti", "Ti", "Ti", "Ti", "Ti", "Ti", "Ti", "Ti", "Ti", "Ti", "Ti", "Ti", "Ti", "Ti", "Ti", "Ti", "Ti", "Ti", "Ti", "Ti", "Ti", "Ti", "Ti", "Ti", "Ti", "Ti", "Ti", "Ti", "Ti", "Ti", "Ti", "Ti", "Ti", "Ti", "Ti", "Ti", "Ti", "Ti", "Ti", "Ti", "Ti", "Ti", "Ti", "Ti", "Ti", "Ti", "Ti", "Ti", "Ti", "Ti", "Ti", "Ti", "Ti", "Ti"], "cell": [[11.7404, 0.0, 0.0], [-5.8702, 10.167485, 0.0], [0.0, 0.0, 13.9107]], "positions": [[0.000944, 0.003896, 0.004883], [0.000944, 1.703108, 2.356835], [0.000944, 0.003896, 4.626483], [0.000944, 1.69577, 6.960233], [0.000944, 0.003896, 9.293983], [0.000944, 1.703108, 11.563631], [-1.495286, 2.539668, 0.004883], [-1.468395, 4.229639, 2.32799], [-1.46147, 2.546998, 4.644429], [-1.467694, 4.244738, 6.960233], [-1.46147, 2.546998, 9.276037], [-1.468395, 4.229639, 11.592476], [-2.928238, 5.091055, 0.004883], [-2.944324, 6.786025, 2.32799], [-2.937424, 5.085752, 4.639173], [-2.930898, 6.779082, 6.960233], [-2.937424, 5.085752, 9.281293], [-2.944324, 6.786025, 11.592476], [-4.421328, 7.607722, 0.004883], [-4.397695, 9.321775, 2.356835], [-4.398073, 7.633342, 4.644429], [-4.40405, 9.325444, 6.960233], [-4.398073, 7.633342, 9.276037], [-4.397695, 9.321775, 11.563631], [2.945102, 0.031784, 0.004883], [2.977442, 1.722378, 2.35602], [2.934542, -0.001167, 4.644429], [2.928657, 1.694212, 6.960233], [2.934542, -0.001167, 9.276037], [2.977442, 1.722378, 11.564446], [1.497175, 2.539668, 0.004883], [1.470283, 4.229639, 2.32799], [1.463359, 2.546998, 4.644429], [1.469583, 4.244738, 6.960233], [1.463359, 2.546998, 9.276037], [1.470283, 4.229639, 11.592476], [0.000944, 5.075121, 0.004883], [0.000944, 6.782219, 2.307475], [0.000944, 5.092293, 4.638021], [0.000944, 6.782219, 6.960233], [0.000944, 5.092293, 9.282445], [0.000944, 6.782219, 11.612991], [-1.477446, 7.635769, 0.004883], [-1.474986, 9.330994, 2.32799], [-1.462575, 7.627183, 4.638021], [-1.46226, 9.322838, 6.960233], [-1.462575, 7.627183, 9.282445], [-1.474986, 9.330994, 11.592476], [5.871144, -0.002938, 0.004883], [5.871144, 1.710633, 2.325769], [5.871144, 0.00767, 4.639173], [5.871144, 1.69144, 6.960233], [5.871144, 0.00767, 9.281293], [5.871144, 1.710633, 11.594697], [4.413994, 2.551772, 0.004883], [4.414121, 4.23427, 2.325769], [4.410225, 2.549596, 4.656825], [4.3975, 4.243867, 6.960233], [4.410225, 2.549596, 9.263641], [4.414121, 4.23427, 11.594697], [2.930126, 5.091055, 0.004883], [2.946213, 6.786025, 2.32799], [2.939313, 5.085752, 4.639173], [2.932786, 6.779082, 6.960233], [2.939313, 5.085752, 9.281293], [2.946213, 6.786025, 11.592476], [1.479335, 7.635769, 0.004883], [1.476874, 9.330994, 2.32799], [1.464464, 7.627183, 4.638021], [1.464148, 9.322838, 6.960233], [1.464464, 7.627183, 9.282445], [1.476874, 9.330994, 11.592476], [8.797186, 0.031784, 0.004883], [8.764846, 1.722378, 2.35602], [8.807747, -0.001167, 4.644429], [8.813632, 1.694212, 6.960233], [8.807747, -0.001167, 9.276037], [8.764846, 1.722378, 11.564446], [7.328294, 2.551772, 0.004883], [7.328167, 4.23427, 2.325769], [7.332063, 2.549596, 4.656825], [7.344788, 4.243867, 6.960233], [7.332063, 2.549596, 9.263641], [7.328167, 4.23427, 11.594697], [5.871144, 5.07563, 0.004883], [5.871144, 6.734417, 2.35602], [5.871144, 5.079982, 4.656825], [5.871144, 6.79075, 6.960233], [5.871144, 5.079982, 9.263641], [5.871144, 6.734417, 11.564446], [4.423217, 7.607722, 0.004883], [4.399584, 9.321775, 2.356835], [4.399961, 7.633342, 4.644429], [4.405939, 9.325444, 6.960233], [4.399961, 7.633342, 9.276037], [4.399584, 9.321775, 11.563631]]}}, {"cell": "close-packed stack, pure, with no fault", "k_mesh": [15, 15, 6], "energy_eV": -60104.81700104462, "stress_GPa": [[-0.0911, -0.0, 0.0], [-0.0, -0.0911, 0.0], [0.0, 0.0, -0.0926]], "total_site_moment_bohr_magnetons": 0.0, "start_made_by": "the ideal lattice", "start_angstrom": {"symbols": ["Ti", "Ti", "Ti", "Ti", "Ti", "Ti", "Ti", "Ti", "Ti", "Ti", "Ti", "Ti", "Ti", "Ti", "Ti", "Ti", "Ti", "Ti", "Ti", "Ti", "Ti", "Ti", "Ti", "Ti"], "cell": [[5.87, 0.0, 0.0], [2.935, 5.083569, 0.0], [0.0, 0.0, 13.911]], "positions": [[0.0, 0.0, 0.0], [7.3375, 4.236308, 2.3185], [1.4675, 2.541785, 0.0], [5.87, 1.694523, 2.3185], [2.935, 0.0, 0.0], [4.4025, 4.236308, 2.3185], [4.4025, 2.541785, 0.0], [2.935, 1.694523, 2.3185], [0.0, 0.0, 4.637], [7.3375, 4.236308, 6.9555], [1.4675, 2.541785, 4.637], [5.87, 1.694523, 6.9555], [2.935, 0.0, 4.637], [4.4025, 4.236308, 6.9555], [4.4025, 2.541785, 4.637], [2.935, 1.694523, 6.9555], [0.0, 0.0, 9.274], [7.3375, 4.236308, 11.5925], [1.4675, 2.541785, 9.274], [5.87, 1.694523, 11.5925], [2.935, 0.0, 9.274], [4.4025, 4.236308, 11.5925], [4.4025, 2.541785, 9.274], [2.935, 1.694523, 11.5925]]}, "relaxed_by_dft_angstrom": {"symbols": ["Ti", "Ti", "Ti", "Ti", "Ti", "Ti", "Ti", "Ti", "Ti", "Ti", "Ti", "Ti", "Ti", "Ti", "Ti", "Ti", "Ti", "Ti", "Ti", "Ti", "Ti", "Ti", "Ti", "Ti"], "cell": [[5.87, 0.0, 0.0], [2.935, 5.083569, 0.0], [0.0, 0.0, 13.911]], "positions": [[-0.0, 0.0, 0.0], [7.3375, 4.236308, 2.3185], [1.4675, 2.541785, 0.0], [5.87, 1.694523, 2.3185], [2.935, 0.0, 0.0], [4.4025, 4.236308, 2.3185], [4.4025, 2.541785, 0.0], [2.935, 1.694523, 2.3185], [-0.0, 0.0, 4.637], [7.3375, 4.236308, 6.9555], [1.4675, 2.541785, 4.637], [5.87, 1.694523, 6.9555], [2.935, 0.0, 4.637], [4.4025, 4.236308, 6.9555], [4.4025, 2.541785, 4.637], [2.935, 1.694523, 6.9555], [-0.0, 0.0, 9.274], [7.3375, 4.236308, 11.5925], [1.4675, 2.541785, 9.274], [5.87, 1.694523, 11.5925], [2.935, 0.0, 9.274], [4.4025, 4.236308, 11.5925], [4.4025, 2.541785, 9.274], [2.935, 1.694523, 11.5925]]}}, {"cell": "close-packed stack, pure, with a fault", "k_mesh": [15, 15, 6], "energy_eV": -60104.166062664975, "stress_GPa": [[0.0061, 0.0, -0.0003], [0.0, 0.0061, 0.0002], [-0.0003, 0.0002, -1.2946]], "total_site_moment_bohr_magnetons": 0.0, "start_made_by": "the ideal lattice", "start_angstrom": {"symbols": ["Ti", "Ti", "Ti", "Ti", "Ti", "Ti", "Ti", "Ti", "Ti", "Ti", "Ti", "Ti", "Ti", "Ti", "Ti", "Ti", "Ti", "Ti", "Ti", "Ti", "Ti", "Ti", "Ti", "Ti"], "cell": [[5.87, 0.0, 0.0], [2.935, 5.083569, 0.0], [-1.4675, 0.847262, 13.911]], "positions": [[0.0, 0.0, 0.0], [7.3375, 4.236308, 2.3185], [1.4675, 2.541785, 0.0], [5.87, 1.694523, 2.3185], [2.935, 0.0, 0.0], [4.4025, 4.236308, 2.3185], [4.4025, 2.541785, 0.0], [2.935, 1.694523, 2.3185], [2.935, 5.083569, 4.637], [1.4675, 4.236308, 6.9555], [1.4675, 2.541785, 4.637], [-0.0, 1.694523, 6.9555], [5.87, 5.083569, 4.637], [4.4025, 4.236308, 6.9555], [4.4025, 2.541785, 4.637], [2.935, 1.694523, 6.9555], [2.935, 5.083569, 9.274], [1.4675, 4.236308, 11.5925], [1.4675, 2.541785, 9.274], [-0.0, 1.694523, 11.5925], [5.87, 5.083569, 9.274], [4.4025, 4.236308, 11.5925], [4.4025, 2.541785, 9.274], [2.935, 1.694523, 11.5925]]}, "relaxed_by_dft_angstrom": {"symbols": ["Ti", "Ti", "Ti", "Ti", "Ti", "Ti", "Ti", "Ti", "Ti", "Ti", "Ti", "Ti", "Ti", "Ti", "Ti", "Ti", "Ti", "Ti", "Ti", "Ti", "Ti", "Ti", "Ti", "Ti"], "cell": [[5.87, 0.0, 0.0], [2.935, 5.083569, 0.0], [-1.4675, 0.847262, 13.911]], "positions": [[0.000113, -6.5e-05, 0.008602], [7.337815, 4.236126, 2.331054], [1.467613, 2.541719, 0.008602], [5.870315, 1.694342, 2.331054], [2.935113, -6.5e-05, 0.008602], [4.402815, 4.236126, 2.331054], [4.402613, 2.541719, 0.008602], [2.935315, 1.694342, 2.331054], [2.935317, 5.083386, 4.650367], [1.467183, 4.236491, 6.942133], [1.467817, 2.541601, 4.650367], [-0.000317, 1.694707, 6.942133], [5.870317, 5.083386, 4.650367], [4.402183, 4.236491, 6.942133], [4.402817, 2.541601, 4.650367], [2.934683, 1.694707, 6.942133], [2.934685, 5.083751, 9.261446], [1.467387, 4.236373, 11.583898], [1.467185, 2.541966, 9.261446], [-0.000113, 1.694589, 11.583898], [5.869685, 5.083751, 9.261446], [4.402387, 4.236373, 11.583898], [4.402185, 2.541966, 9.261446], [2.934887, 1.694589, 11.583898]]}}, {"cell": "close-packed stack, one Sb, with no fault", "k_mesh": [15, 15, 6], "energy_eV": -64100.92734927317, "stress_GPa": [[0.2095, -0.0, -0.0], [-0.0, 0.2095, -0.0], [-0.0, -0.0, -0.4044]], "total_site_moment_bohr_magnetons": 0.0, "start_made_by": "the ideal lattice", "start_angstrom": {"symbols": ["Sb", "Ti", "Ti", "Ti", "Ti", "Ti", "Ti", "Ti", "Ti", "Ti", "Ti", "Ti", "Ti", "Ti", "Ti", "Ti", "Ti", "Ti", "Ti", "Ti", "Ti", "Ti", "Ti", "Ti"], "cell": [[5.882, 0.0, 0.0], [2.941, 5.093961, 0.0], [0.0, 0.0, 13.941]], "positions": [[0.0, 0.0, 0.0], [7.3525, 4.244968, 2.3235], [1.4705, 2.546981, 0.0], [5.882, 1.697987, 2.3235], [2.941, 0.0, 0.0], [4.4115, 4.244968, 2.3235], [4.4115, 2.546981, 0.0], [2.941, 1.697987, 2.3235], [0.0, 0.0, 4.647], [7.3525, 4.244968, 6.9705], [1.4705, 2.546981, 4.647], [5.882, 1.697987, 6.9705], [2.941, 0.0, 4.647], [4.4115, 4.244968, 6.9705], [4.4115, 2.546981, 4.647], [2.941, 1.697987, 6.9705], [0.0, 0.0, 9.294], [7.3525, 4.244968, 11.6175], [1.4705, 2.546981, 9.294], [5.882, 1.697987, 11.6175], [2.941, 0.0, 9.294], [4.4115, 4.244968, 11.6175], [4.4115, 2.546981, 9.294], [2.941, 1.697987, 11.6175]]}, "relaxed_by_dft_angstrom": {"symbols": ["Sb", "Ti", "Ti", "Ti", "Ti", "Ti", "Ti", "Ti", "Ti", "Ti", "Ti", "Ti", "Ti", "Ti", "Ti", "Ti", "Ti", "Ti", "Ti", "Ti", "Ti", "Ti", "Ti", "Ti"], "cell": [[5.882, 0.0, 0.0], [2.941, 5.093961, 0.0], [0.0, 0.0, 13.941]], "positions": [[-0.0, 0.0, -0.0], [7.334078, 4.234332, 2.353134], [1.492771, 2.534122, -0.0], [5.882, 1.719259, 2.353134], [2.941, 0.025717, -0.0], [4.429922, 4.234332, 2.353134], [4.389229, 2.534122, -0.0], [2.941, 1.697987, 2.42451], [0.0, 0.0, 4.611842], [7.363244, 4.251171, 6.9705], [1.458164, 2.554103, 4.659435], [5.882, 1.685581, 6.9705], [2.941, -0.014244, 4.659435], [4.400756, 4.251171, 6.9705], [4.423836, 2.554103, 4.659435], [2.941, 1.697987, 6.9705], [-0.0, 0.0, 9.329158], [7.334078, 4.234332, 11.587866], [1.458164, 2.554103, 9.281565], [5.882, 1.719259, 11.587866], [2.941, -0.014244, 9.281565], [4.429922, 4.234332, 11.587866], [4.423836, 2.554103, 9.281565], [2.941, 1.697987, 11.51649]]}}, {"cell": "close-packed stack, one Sb in layer 1 from a fault", "k_mesh": [15, 15, 6], "energy_eV": -64100.75753882382, "stress_GPa": [[0.5728, 0.0082, -0.0161], [0.0082, 0.5822, 0.0093], [-0.0161, 0.0093, -1.2658]], "total_site_moment_bohr_magnetons": 0.0, "start_made_by": "the ideal lattice", "start_angstrom": {"symbols": ["Sb", "Ti", "Ti", "Ti", "Ti", "Ti", "Ti", "Ti", "Ti", "Ti", "Ti", "Ti", "Ti", "Ti", "Ti", "Ti", "Ti", "Ti", "Ti", "Ti", "Ti", "Ti", "Ti", "Ti"], "cell": [[5.882, 0.0, 0.0], [2.941, 5.093961, 0.0], [-1.4705, 0.848994, 13.941]], "positions": [[0.0, 0.0, 0.0], [7.3525, 4.244968, 2.3235], [1.4705, 2.546981, 0.0], [5.882, 1.697987, 2.3235], [2.941, 0.0, 0.0], [4.4115, 4.244968, 2.3235], [4.4115, 2.546981, 0.0], [2.941, 1.697987, 2.3235], [2.941, 5.093961, 4.647], [1.4705, 4.244968, 6.9705], [1.4705, 2.546981, 4.647], [-0.0, 1.697987, 6.9705], [5.882, 5.093961, 4.647], [4.4115, 4.244968, 6.9705], [4.4115, 2.546981, 4.647], [2.941, 1.697987, 6.9705], [2.941, 5.093961, 9.294], [1.4705, 4.244968, 11.6175], [1.4705, 2.546981, 9.294], [-0.0, 1.697987, 11.6175], [5.882, 5.093961, 9.294], [4.4115, 4.244968, 11.6175], [4.4115, 2.546981, 9.294], [2.941, 1.697987, 11.6175]]}, "relaxed_by_dft_angstrom": {"symbols": ["Sb", "Ti", "Ti", "Ti", "Ti", "Ti", "Ti", "Ti", "Ti", "Ti", "Ti", "Ti", "Ti", "Ti", "Ti", "Ti", "Ti", "Ti", "Ti", "Ti", "Ti", "Ti", "Ti", "Ti"], "cell": [[5.882, 0.0, 0.0], [2.941, 5.093961, 0.0], [-1.4705, 0.848994, 13.941]], "positions": [[-0.000866, 0.0005, -0.02243], [7.34715, 4.239334, 2.351742], [1.480932, 2.540958, 0.023061], [5.884204, 1.705438, 2.351742], [2.940394, 0.010345, 0.022767], [4.418163, 4.241121, 2.34608], [4.402237, 2.542333, 0.022767], [2.941034, 1.697967, 2.462006], [2.942552, 5.093065, 4.611287], [1.476721, 4.247929, 6.958462], [1.459049, 2.553592, 4.678046], [0.000545, 1.691119, 6.958462], [5.881548, 5.080069, 4.671369], [4.406152, 4.248055, 6.937593], [4.423305, 2.554318, 4.671369], [2.940112, 1.6985, 6.981589], [2.92764, 5.101675, 9.271926], [1.469465, 4.226084, 11.588425], [1.470912, 2.546743, 9.311258], [0.015836, 1.708325, 11.588425], [5.897462, 5.103545, 9.275989], [4.410254, 4.245687, 11.47726], [4.410931, 2.528798, 9.275989], [2.920268, 1.709957, 11.594816]]}}, {"cell": "close-packed stack, one Sb in layer 2 from a fault", "k_mesh": [15, 15, 6], "energy_eV": -64100.55954692675, "stress_GPa": [[0.3424, -0.0099, -0.0006], [-0.0099, 0.331, 0.0003], [-0.0006, 0.0003, -1.247]], "total_site_moment_bohr_magnetons": 0.0, "start_made_by": "the ideal lattice", "start_angstrom": {"symbols": ["Ti", "Sb", "Ti", "Ti", "Ti", "Ti", "Ti", "Ti", "Ti", "Ti", "Ti", "Ti", "Ti", "Ti", "Ti", "Ti", "Ti", "Ti", "Ti", "Ti", "Ti", "Ti", "Ti", "Ti"], "cell": [[5.882, 0.0, 0.0], [2.941, 5.093961, 0.0], [-1.4705, 0.848994, 13.941]], "positions": [[0.0, 0.0, 0.0], [7.3525, 4.244968, 2.3235], [1.4705, 2.546981, 0.0], [5.882, 1.697987, 2.3235], [2.941, 0.0, 0.0], [4.4115, 4.244968, 2.3235], [4.4115, 2.546981, 0.0], [2.941, 1.697987, 2.3235], [2.941, 5.093961, 4.647], [1.4705, 4.244968, 6.9705], [1.4705, 2.546981, 4.647], [-0.0, 1.697987, 6.9705], [5.882, 5.093961, 4.647], [4.4115, 4.244968, 6.9705], [4.4115, 2.546981, 4.647], [2.941, 1.697987, 6.9705], [2.941, 5.093961, 9.294], [1.4705, 4.244968, 11.6175], [1.4705, 2.546981, 9.294], [-0.0, 1.697987, 11.6175], [5.882, 5.093961, 9.294], [4.4115, 4.244968, 11.6175], [4.4115, 2.546981, 9.294], [2.941, 1.697987, 11.6175]]}, "relaxed_by_dft_angstrom": {"symbols": ["Ti", "Sb", "Ti", "Ti", "Ti", "Ti", "Ti", "Ti", "Ti", "Ti", "Ti", "Ti", "Ti", "Ti", "Ti", "Ti", "Ti", "Ti", "Ti", "Ti", "Ti", "Ti", "Ti", "Ti"], "cell": [[5.882, 0.0, 0.0], [2.941, 5.093961, 0.0], [-1.4705, 0.848994, 13.941]], "positions": [[0.014722, 0.009622, -0.021537], [7.353469, 4.244408, 2.309036], [1.469528, 2.529419, -0.021537], [5.860132, 1.710613, 2.351303], [2.926052, 0.00863, -0.022625], [4.41288, 4.21872, 2.349781], [4.411235, 2.547134, -0.088596], [2.964421, 1.709916, 2.349781], [2.950706, 5.100473, 4.678204], [1.471657, 4.2443, 6.924836], [1.469713, 2.535319, 4.678204], [0.010928, 1.691678, 6.977398], [5.87131, 5.100133, 4.676448], [4.410204, 4.256221, 6.971766], [4.411672, 2.546881, 4.748241], [2.930606, 1.693484, 6.971766], [2.934912, 5.095097, 9.278987], [1.458816, 4.251714, 11.603398], [1.466473, 2.551686, 9.278987], [-0.001095, 1.69862, 11.646568], [5.887396, 5.090846, 9.271237], [4.421936, 4.249323, 11.603207], [4.41588, 2.544452, 9.291941], [2.942446, 1.686772, 11.603207]]}}, {"cell": "close-packed stack, one Sb in layer 3 from a fault", "k_mesh": [15, 15, 6], "energy_eV": -64100.31970318906, "stress_GPa": [[0.4379, -0.0177, -0.0083], [-0.0177, 0.4175, 0.0048], [-0.0083, 0.0048, -1.663]], "total_site_moment_bohr_magnetons": 0.0, "start_made_by": "the ideal lattice", "start_angstrom": {"symbols": ["Ti", "Ti", "Ti", "Ti", "Ti", "Ti", "Ti", "Ti", "Sb", "Ti", "Ti", "Ti", "Ti", "Ti", "Ti", "Ti", "Ti", "Ti", "Ti", "Ti", "Ti", "Ti", "Ti", "Ti"], "cell": [[5.882, 0.0, 0.0], [2.941, 5.093961, 0.0], [-1.4705, 0.848994, 13.941]], "positions": [[0.0, 0.0, 0.0], [7.3525, 4.244968, 2.3235], [1.4705, 2.546981, 0.0], [5.882, 1.697987, 2.3235], [2.941, 0.0, 0.0], [4.4115, 4.244968, 2.3235], [4.4115, 2.546981, 0.0], [2.941, 1.697987, 2.3235], [2.941, 5.093961, 4.647], [1.4705, 4.244968, 6.9705], [1.4705, 2.546981, 4.647], [-0.0, 1.697987, 6.9705], [5.882, 5.093961, 4.647], [4.4115, 4.244968, 6.9705], [4.4115, 2.546981, 4.647], [2.941, 1.697987, 6.9705], [2.941, 5.093961, 9.294], [1.4705, 4.244968, 11.6175], [1.4705, 2.546981, 9.294], [-0.0, 1.697987, 11.6175], [5.882, 5.093961, 9.294], [4.4115, 4.244968, 11.6175], [4.4115, 2.546981, 9.294], [2.941, 1.697987, 11.6175]]}, "relaxed_by_dft_angstrom": {"symbols": ["Ti", "Ti", "Ti", "Ti", "Ti", "Ti", "Ti", "Ti", "Sb", "Ti", "Ti", "Ti", "Ti", "Ti", "Ti", "Ti", "Ti", "Ti", "Ti", "Ti", "Ti", "Ti", "Ti", "Ti"], "cell": [[5.882, 0.0, 0.0], [2.941, 5.093961, 0.0], [-1.4705, 0.848994, 13.941]], "positions": [[0.000612, -0.000354, 0.052354], [7.330265, 4.228524, 2.305825], [1.456501, 2.555063, -0.014545], [5.885123, 1.725465, 2.305825], [2.941452, -0.017832, -0.008203], [4.43485, 4.231486, 2.308915], [4.427169, 2.555505, -0.008203], [2.939009, 1.699137, 2.234016], [2.937637, 5.095903, 4.643856], [1.456144, 4.23295, 6.989763], [1.491691, 2.534746, 4.667004], [0.003229, 1.716429, 6.989763], [5.879964, 5.1196, 4.666646], [4.427475, 4.235745, 6.984755], [4.388278, 2.535925, 4.666646], [2.938524, 1.699417, 7.062268], [2.938736, 5.095268, 9.242823], [1.479191, 4.259188, 11.607686], [1.458399, 2.553968, 9.305013], [-0.007969, 1.683351, 11.607686], [5.885064, 5.082586, 9.293179], [4.403064, 4.249839, 11.581101], [4.422883, 2.550015, 9.293179], [2.948708, 1.693538, 11.632648]]}}], "run_times": ["r²SCAN lattice constants in the DFT code (2 atoms): 86 s on 16 vCPUs (Intel Xeon).", "r²SCAN equation of state in the DFT code (2 atoms): 23 s on 16 vCPUs (Intel Xeon).", "vibrations with the learned potential PET-MAD (96 atoms): 45 s on 16 vCPUs (AMD EPYC).", "search for sites, and vibrations, with the learned potential PET-MAD (96 atoms): 114 s on 16 vCPUs (AMD EPYC).", "r²SCAN relaxation, 4 runs (24 to 96 atoms): 23 to 235 s each on 16 vCPUs (AMD EPYC).", "r²SCAN relaxation, 4 runs (24 atoms): 325 to 542 s each on 60 vCPUs (AMD EPYC).", "search for states of lower symmetry with the learned potential PET-MAD (24 atoms): 31 s on 16 vCPUs (AMD EPYC)."]}